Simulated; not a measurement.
{"formula": "Cs2NaErCl6", "space_group": "Fm-3m", "property": "point defect", "of": {"defect": "Cl vacancy"}, "method": {"name": "DD-RSH-CAM supercell at one k-point, with the atoms held where r²SCAN+rVV10 left them after a search in PBEsol, and corrected for its size", "program": "VASP 6.6.1, with our DFT code for the band gap and the permittivities, and pydefect 0.10.1 for the correction", "known_error": "Seven anion vacancies' levels were 0.2 eV from measured ones on average."}, "notes": ["Charges from +1 to −1 were calculated, in a supercell of 50 atoms whose images lie 10.6 Å apart. There, at one mean-value k-point, away from Γ, VASP relaxed eight defect structures with PBEsol, and then, with r²SCAN+rVV10, the best at each charge that the defect held. A relaxation stops, often at its first step in the second functional, once it is predicted to gain under 4 meV more in the first or 8 meV in the second, and that gain is counted. One that runs out of steps may have up to 50 meV left. The size correction (after Kumagai and Oba) uses a static permittivity of 7.1.", "Only the nearest neighbours are listed, so longer bonds may be left out.", "The remaining notes are on the crystal's structure and ground state.", "Er is calculated as trivalent, with its 4f electrons held in the core, so their moment and levels are left out. Its PAW file is pslibrary's, regenerated with an added f projector that was set by agreement with VASP.", "The gap in r²SCAN+rVV10 is usually too narrow, but the 4f levels that are left out, above all Pr's and Tb's, can really lie inside a wide gap, and make the real one narrower still."], "values": {"host_band_gap_eV": 8.88, "stable_charges": [1, 0, -1], "transition_levels": [{"charges": "+1/0", "above_valence_band_eV": 6.46, "below_conduction_band_eV": 2.42}, {"charges": "0/-1", "above_valence_band_eV": 7.43, "below_conduction_band_eV": 1.44}]}, "structure": {"cell": {"a": 10.59}, "sites": [["Cs", "8c", 0.25, 0.25, 0.25], ["Na", "4a", 0, 0, 0], ["Er", "4b", 0.5, 0.5, 0.5], ["Cl", "24e", 0.2555, 0, 0]], "relaxed_in": "r²SCAN+rVV10", "starting_structure": "a calculated one from the Materials Project"}, "ground_state": {"method": "r²SCAN+rVV10", "program": "our DFT code", "energy_above_hull_meV_per_atom": 0, "magnetic_order_without_4f_moments": "none"}, "notes_on_the_results": {"notes": ["VASP then ran DD-RSH-CAM on three of the defect's structures and on the perfect cell, with the atoms held. Those are the states that were stable in r²SCAN or might become so, and the hybrid hasn't tested any other charge. The valence-band top is the perfect cell's highest level, moved by r²SCAN's step from its k-point to the true top, and the gap of 8.9 eV is DD-RSH-CAM's by our DFT code. The 4f electrons of Er are held in the core, so any band edge, level or trapping that they would bring is left out. DD-RSH-CAM's share of exact exchange falls from 100% at short range to 37% at long range, which is the inverse of the crystal's electronic permittivity, and is half way between at 0.4 Å.", "As the Fermi level rises through the gap, the defect's charge goes from +1 to 0, then −1. (+1/0) lies 6.46 eV above the valence-band top and 2.42 eV below the conduction-band bottom. (0/−1) lies 7.43 eV above the valence-band top and 1.44 eV below the conduction-band bottom.", "Counting from the valence-band top, the study from r²SCAN+rVV10's energies, in HSE06's gap of 6.7 eV, has (+1/0) at 4.93 eV; (0/−1) at 6.02 eV. That puts (+1/0) 1.79 eV and (0/−1) 0.69 eV below HSE06's conduction-band bottom.", "At a charge of +1, its nearest Er (at first 2.59 Å away) moves about 0.2 Å outwards, and its nearest Na (at first 2.71 Å away) moves about 0.1 Å outwards. At a charge of 0, with one unpaired electron and 75% of the atoms' spin on one Er, its nearest Er (at first 2.59 Å away) moves about 0.15 Å inwards, and its nearest Na (at first 2.71 Å away) moves about 0.3 Å inwards. At a charge of −1, one Na atom nearby moves 1.2 Å towards the site, and then has 4 Cl at 2.95 Å."]}, "run_times": {"this_property": ["Our DFT code, r²SCAN DFPT permittivity and Born charges with their ground state (10 atoms, 3×3×3 k-mesh, 4×4×4 k-mesh for the field's response in a reduced basis, 10×10×10 k-mesh for the sum of the electric susceptibility): 3.6 min on 4 vCPUs (AMD EPYC).", "Our DFT code, RPA@r²SCAN dielectric matrix at one q-point with its ground state (10 atoms, 4 k-points, 1,239 empty bands, 150 eV screening cutoff): 28 s on 16 vCPUs (AMD EPYC).", "Our DFT code, DD-RSH-CAM single point (10 atoms, 16 k-points): 19 s on 16 vCPUs (AMD EPYC).", "Our DFT code, r²SCAN single point, 2 runs (10 atoms): 7 s (3×3×3 k-mesh) and 7 s (5×5×5 k-mesh) on 4 vCPUs (AMD EPYC).", "Our DFT code, r²SCAN single point with band energies, 3 runs (10 atoms): from 7 s (3×3×3 k-mesh, bands at 2 k-points) to 10 s (3×3×3 k-mesh, bands at 20 k-points) on 4 vCPUs (AMD EPYC), summing to 26 s.", "Our DFT code, HSE06 single point (10 atoms, 16 k-points): 16 s on 16 vCPUs (AMD EPYC).", "Our DFT code, r²SCAN DFPT Γ-point phonons, permittivity and Born charges with their ground state (10 atoms, 3×3×3 k-mesh, 4×4×4 k-mesh for the field's response in a reduced basis, 10×10×10 k-mesh for the sum of the electric susceptibility): 4.0 min on 4 vCPUs (AMD EPYC).", "pydefect, finite-size charge corrections, 9 runs: 2 to 4 s each on 4 vCPUs (AMD EPYC), summing to 22 s.", "Its runs, timed or not, include those on the perfect crystal, and the semilocal search for the defect's structures."]}}